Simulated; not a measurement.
{"formula": "La3Ga5SnO14", "space_group": "P321", "property": "point defect", "of": {"defect": "Sn on Ga's site", "site": ["Ga", "3f", 0.7558, 0, 0.5]}, "method": {"name": "r²SCAN supercell at one k-point, searched from several starting structures in PBEsol, corrected for its size, and set against HSE06's band edges", "program": "VASP 6.6.1, with our DFT code for the band edges and the permittivity, and pydefect 0.10.1 for the correction"}, "notes": ["Only the nearest neighbours are listed, so longer bonds may be left out.", "The remaining notes are on the crystal's structure and ground state.", "The gap in r²SCAN is typically 20 to 30% too narrow, by our tests."], "caution": "Some of these results are doubtful; see the notes after them.", "values": {"stable_charges": null, "transition_levels": null, "formation_energy_with_fermi_level_at_valence_band_top_eV": null, "formation_energy_with_fermi_level_in_mid_gap_eV": null}, "structure": {"cell": {"a": 8.281, "c": 5.167}, "sites": [["La", "3e", 0.4279, 0, 0], ["Ga", "2d", "1/3", "2/3", 0.4697], ["Ga", "3f", 0.7558, 0, 0.5], ["Sn", "1a", 0, 0, 0], ["O", "2d", "1/3", "2/3", 0.8191], ["O", "6g", 0.0828, 0.2266, 0.7585], ["O", "6g", 0.147, 0.6886, 0.3049]], "relaxed_in": "r²SCAN", "starting_structure": "a measured one from the Crystallography Open Database"}, "ground_state": {"method": "r²SCAN", "program": "our DFT code", "energy_above_hull_meV_per_atom": 0, "magnetic_order": "none"}, "notes_on_the_results": {"notes": ["By its imaginary polar vibration the perfect crystal would distort at 0 K, and these numbers are for the undistorted form.", "Charges from +1 to −1 were calculated, in a supercell of 69 atoms whose images lie 9.8 Å apart. There, at one mean-value k-point, away from Γ, VASP relaxed twelve defect structures with PBEsol, and then, with r²SCAN, the best at each charge that the defect held. A relaxation stops, often at its first step in the second functional, once it is predicted to gain under 4 meV more in the first or 8 meV in the second, and that gain is counted. One that runs out of steps may have up to 50 meV left. The size correction (after Kumagai and Oba) uses a static permittivity taken as 19 to 112 by axis. In our DFT code's perturbation theory with r²SCAN a polar vibration is imaginary, at 20i cm⁻¹, so the crystal has no static permittivity of its own, and that vibration is taken as real and very soft. Of two sites it is on the one that is lowest at a charge of +1, by 0.68 eV in PBEsol. Its other charges were started only there, and on another site its levels may differ.", "The band edges are HSE06's, by our DFT code, 5.2 eV apart. Aligned by the mean electrostatic potential, HSE06's valence-band top lies 0.77 eV below r²SCAN's, and its conduction-band bottom 0.30 eV above r²SCAN's, whose gap is 4.11 eV with the supercell's settings. These values leave out spin–orbit coupling, which hardly changes the ground state's gap. Unless it is said below, a deep level stays put while those edges move, so its depth changes by that edge's shift.", "The defect's levels aren't settled, since at a charge of −1 the whole cell rearranged. Started from the same rearrangement, the perfect supercell gains nothing that matters in PBEsol, so the rearrangement is the defect's own, and reaches too far for this cell.", "The study goes on without counting those runs of the defect, so none of the numbers below is settled. As the Fermi level rises through the gap, the defect's charge goes from +1 to 0, then −1. (+1/0) lies 4.59 eV above the valence-band top and 0.59 eV below the conduction-band bottom: its electron traps itself on a single Sn (one with 6 O neighbours). That comes from the closed shell's own orbital, counted from the band edge, which avoids the self-interaction that spreads such a carrier. This level moves with that edge, so HSE06's shift is no part of its depth. In our tests an electron that spreads this far over its neighbours came out up to 1 eV deeper than in HSE06, where that charge often wasn't stable. (0/−1) isn't settled: it comes out 4.99 eV above the valence-band top and 0.18 eV below the conduction-band bottom, but would move towards the trapped electron's level by as much as that one is too deep. The crossing (+1/−1) doesn't depend on that, and lies 4.79 eV above the valence-band top. A missing state could only deepen the donor level.", "At a charge of +1, it has 6 O at 1.97 to 2.28 Å, where Ga had 4 O at 1.85 Å. At a charge of −1, it has 4 O at 2.05 to 2.17 Å, where Ga had 4 O at 1.85 Å, and lies 0.4 Å off the site, and 2 O atoms have moved 0.5 to 0.7 Å off their sites. At a charge of 0 the defect has the trapped electron. 37% of its orbital is on one Sn, with 40% in all on four O nearby. The Sn's 6 bonds to O, of 1.97 to 2.28 Å, lengthen by between 0.03 and 0.34 Å.", "Formation energy, not settled: −0.23 eV with the Fermi level in mid-gap (−2.82 eV at the valence-band top and 1.59 eV at the conduction-band bottom), under the conditions of growth that favour the defect most, with chemical potentials, counted from the elements at 0 K, of 0.00 eV for Sn and −0.86 eV for Ga, in equilibrium with elemental Sn, solid Ga₂O₃ from the Materials Project and solid La₂Sn₂O₇ from the Materials Project. Under the conditions that favour it least, it costs 1.02 eV more. Where the energy is below zero, the defect would form until it had moved the Fermi level.", "At a charge of 0 the defect can capture a hole from the valence-band top, which frees 4.59 eV. Its luminescence isn't settled, since its levels aren't, so these numbers are only for information. The atoms then move, by 3.1 amu^½ Å in mass-weighted distance, and give 1.72 eV to phonons, so the emission peaks at 2.87 eV. Of that relaxation, 0.43 eV is the correction for the cell's size, mostly for the ions' polarisation beyond it. The motion and its forces are only those within the cell. By the forces that set off that motion, the phonons' mean energy is 58 meV, and so the Huang–Rhys factor is 30. That makes the band 0.74 eV wide at half its height in the cold, and 0.82 eV at 300 K. The two states' parabolas cross 1.2 eV up, which is the classical barrier to capture without light. Any error in HSE06's gap passes into these energies.", "At a charge of −1 at least one starting structure didn't settle, or rearranged the whole cell, and is left out.", "These further numbers aren't settled. Another state at a charge of −1 isn't counted, since the whole cell rearranged. If it is counted, then by r²SCAN's own states, at +1, 0 and −1, without the trapped one, (+1/−1) lies 0.82 eV below the conduction-band bottom."], "on_the_method": {"known_error": "This sort of defect wasn't checked systematically, but donors' levels deeper than 0.1 eV were 0.4 eV from measured ones on average, and anion vacancies' 0.6 eV; formation energies were 0.5 eV off for Schottky and Frenkel pairs, nearly all in halides, and a like calculation of neutral oxygen vacancies was 0.8 eV off."}}, "run_times": {"this_property": ["Our DFT code, r²SCAN single point (23 atoms, 36 k-points): 14 s on 4 vCPUs (AMD EPYC).", "Our DFT code, HSE06 single point with band energies (23 atoms, 36 k-points, bands at 1 k-point): 1.8 min on 16 vCPUs (AMD EPYC).", "Our DFT code, r²SCAN single point with band energies (23 atoms, 72 k-points, bands at 4 k-points): 20 s on 4 vCPUs (AMD EPYC).", "Our DFT code, r²SCAN DFPT Γ-point phonons, permittivity and Born charges with their ground state (23 atoms, 36 k-points, further k-points of its own for the field's response): 80 s on 16 vCPUs (AMD EPYC).", "pydefect, finite-size charge corrections, 18 runs: 2 to 5 s each on 4 vCPUs, summing to 48 s.", "Its runs, timed or not, include those on the perfect crystal, and any on an element, but not those behind its hull of competing phases."]}}